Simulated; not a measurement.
{"formula": "Y2OS2", "space_group": "P2_1/c", "property": "band gap", "method": {"name": "HSE06, without phonons or spin–orbit coupling, but for the values that name the coupling", "program": "dft", "known_error": "In our tests on 150 semiconductors to which it gave 1 to 4 eV, HSE06 missed the measured gap by 0.3 eV on average, and was up to about 1 eV too narrow in ionic ones."}, "notes": ["HSE06's band edges were sought on its k-mesh, at points where the ground state's bands lie at or near their edges, and where its own levels pointed to a narrower gap. So a place that symmetry doesn't fix is usually taken from those bands, and is only rough.", "Coordinates of k are in the reciprocal axes of the conventional cell."], "caution": "The crystal's structure or ground state is in some doubt; see the notes after the results.", "values": {"band_gap_eV": 3.58, "gap_type": "indirect", "valence_top_at": "Γ", "conduction_bottom_at": "near k = (0.43, 0.34, 0)", "least_direct_gap_eV": 3.69, "least_direct_gap_at": "Γ", "band_gap_with_spin_orbit_eV": 3.56}, "structure": {"cell": {"a": 8.282, "b": 6.888, "c": 6.867, "beta": 99.46}, "sites": [["Y", "4e", 0.0759, 0.1446, 0.322], ["Y", "4e", 0.3611, 0.5543, 0.2499], ["O", "4e", 0.1166, 0.087, 0.6495], ["S", "4e", 0.1801, 0.6334, 0.5759], ["S", "4e", 0.4242, 0.2233, 0.4695]], "relaxed_in": "r²SCAN", "starting_structure": "a measured one from the Crystallography Open Database"}, "ground_state": {"method": "r²SCAN", "program": "dft", "energy_above_hull_meV_per_atom": 11, "band_gap_eV": 2.96, "magnetic_order": "none"}, "notes_on_the_results": {"notes": ["The gap with spin–orbit coupling is HSE06's, less the 0.02 eV that the coupling takes from the gap in r²SCAN on this structure.", "The remaining notes are on the crystal's structure and ground state.", "Learned potentials relaxed some other structures of this formula and put them higher, and DFT didn't calculate them, so one may still be lower."]}, "run_times": {"this_property": ["HSE06 single point with band energies (20 atoms, 24 k-points, bands at 1 k-point): 73 s on 16 vCPUs (AMD EPYC).", "r²SCAN+SOC single point with band energies (20 atoms, 24 k-points, with a search for the band edges): 14 min on 16 vCPUs (Intel Xeon).", "Together these used 4.0 vCPU-hours.", "Of these, the runs added for a study of the band edges with spin–orbit coupling used 3.7 vCPU-hours."]}}